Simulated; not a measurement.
{"film": "amorphous In–Zn oxide (In:Zn = 1:3)", "defect": "an oxygen vacancy", "series": "Oxygen vacancies in amorphous In–Zn oxide (In:Zn = 1:3), from site to site", "method": "Plane-wave PAW DFT in our DFT code, at the one k-point (¼, ¼, ¼) and at the film's own fixed lattice. r²SCAN found the structures, with the middle of a smooth cutoff at 330 eV in the searches and then at 540 eV. HSE06, DD-PBE0 and HISS are single points at those structures, at 510 eV. DD-PBE0 has 1/ε∞ = 0.252 of exact exchange, by the film's calculated ε∞, and HISS is a double range-separated hybrid. An even number of electrons was relaxed without spin, and then tested for a lower magnetic state in r²SCAN, but in the hybrids only at saddles with a narrow gap. \"HSE06, relaxed\" is no single point, but has each structure converged again in HSE06. At each charge DFT relaxed starting structures about the site, and for a full shell that stayed there a learned potential proposed more. The lowest form at the site was taken, which needn't be the lowest in the cell. Where hops were searched, it then settled, step by step, into any lower minimum that it reaches with its electrons kept, either over less than 0.2 eV or, if that minimum is no hop away, by a way no higher than its lowest hop. Values are for the settled form unless they say otherwise. A vacancy lies at that O site of the perfect film which is left over when all O are matched to those by the least movement, so it can move while trapped electrons stay on some of the same metals. An ionised one often settles at another site, and its main level then includes that move. Annealing, which wasn't done, would let an ionised one find lower sites and the glass close up further about it, and so raise its levels. A formation energy has the Fermi level at the conduction edge, counts O from ½O₂ and H from ½H₂ at rest, and has Kumagai and Oba's correction for a charge's images. A level (q/q′) is the Fermi level at which those charges tie. Levels are counted from the same method's conduction edge in the perfect cell, with its atoms at rest, so a negative one is in the gap and a positive one in the band. That edge is at Γ, from a 2×2×2 mesh. Electrons that spread over more than a quarter of the atoms are the band's, and give no value. Atoms' shares and charges, lengths and harmonic wavenumbers are r²SCAN's. A free energy adds the ideal gas and three modes for each atom that comes or goes, and no other change in the film's vibrations or edges. To see whether the glass itself had relaxed, each full shell's form was undone, with any missing O put back in the best of up to 25 holes. A form one hop away wasn't, and may include such a gain. It's the end of one of the lowest few hops, and others may end lower. In, Ga and Zn count as bonded to O within 2.65, 2.35 and 2.5 Å, and to H within 2.45, 2.2 and 2.25. A bond to O is broken or made if it passes that by 0.15 Å on both sides. Coordinates are in Å from the O, the vacant site, the H or the middle of two H.", "film's_making": "The film is modelled by 7 cubic, periodic and stoichiometric cells of 153 atoms, with no surface and no hydrogen of their own. A learned potential cooled each from a melt, at 30 K/ps from 1,900 to 700 K, at no pressure. Most compositions were cooled more slowly, but those like this one then tend to crystallise. 3 more of this film's cells were dropped for beginning to crystallise. r²SCAN relaxed the cells to zero pressure, though a cube keeps a shear stress of about 1 GPa, and aged them: it put a vacancy (neutral, and +2) or a proton at each O, or a hydride beside each metal atom, relaxed, undid that and relaxed again, and kept any form that was over 0.04 eV lower with no O–O or metal–metal bond. A wider search can still find lower ones. A sputtered or ALD film isn't made so, and its structure may differ.", "known_errors": "At 34 sites r²SCAN's search was repeated with twice the effort and another seed. Of their 60 forms, 49 kept their energy within 0.05 eV. Seven came out lower, by up to 0.4 eV (about 30% of r²SCAN's gap), and four higher, by up to 0.75. Forms in five compositions were relaxed again in cells eight times as large, in r²SCAN at the lower cutoff and with no new search. Some bare vacancies then gave their electrons to the band, and fell by 0.4 to 1.5 eV (30% of r²SCAN's gap or more), so the small cell can hold forms that a film wouldn't. They were all three neutral ones whose filled level lay within 0.3 eV of the conduction edge, three of 13 from there to 0.7, and seven of nine at +1 within 0.6, but none of 13 deeper forms. With electrons kept at the defect, 39 levels moved by 0.05 eV (root mean square; 4% of that gap), and 81 formation energies by 0.06, but 20 others, in which more than five atoms move over 0.5 Å, by 0.18 (15%). At the same structures, 16 r²SCAN levels differed in VASP by 0.04 eV, and 40 formation energies by 0.07 (root mean squares; 3 and 5% of the gap). From each method's conduction edge, 29 levels lay on average 0.57 eV higher in r²SCAN than in the RPA with G₀W₀'s edge, and 0.40 higher in HSE06 (19 and 14% of G₀W₀'s gap). DD-PBE0's and HISS's differed from the RPA's by 2 and 5% of it (root mean squares), though their gaps are 17% wider. Where the ionised vacancy barely stays at its site, how far it settles depends on the search. ", "lab_check": "We found no measured thermodynamic level or formation energy of this defect in an amorphous film, so those and their trends with composition are unchecked. In crystalline ZnO, each method makes the vacancy deep, with no stable +1 charge, as is observed. Its filled level's depth there was 32% (1.0 eV) less than its absorption peak's energy in HSE06, which misses our bar of 0.8 eV, and 9 to 11% less in DD-PBE0 and HISS. With no bar set, 53 neutral vacancies' filled levels in amorphous InGaZnO₄ were compared with the mean optical depths of states in two sorts of transistor, which were put down to vacancies only by comparison with DFT. On average HSE06's were 17 and 31% too shallow, DD-PBE0's 36 and 13% too deep, and HISS's within 15%. HSE06's gap of amorphous InGaZnO₄ is 21% under measured ones, and DD-PBE0's and HISS's are 8 to 9% over.", "cell": {"atoms": "In18 Zn54 O81", "side_Å": 12.36, "film's_density_g/cm³": 6.03}, "site": "cell 4, site 100 (InZn3), an O that was chosen at random, apart from its cell's others", "that_O_in_the_perfect_film": {"its_metals_(and_how_many_O_each_has)": "Zn at 1.97 Å (4 O), Zn at 1.99 Å (4 O), Zn at 2.06 Å (5 O), In at 2.22 Å (6 O)", "Bader_charge_e": -1.27, "electron's_potential_energy_over_the_mean_at_O_eV": -0.15, "atoms_within_3.5_Å_xyz": "O 0.00 0.00 0.00; Zn -1.91 -0.15 0.47; Zn 0.48 -1.93 -0.04; Zn 1.38 1.40 0.61; In 0.50 0.36 -2.13; O 1.71 -1.40 -1.64; O 2.06 1.71 -1.40; O 0.77 1.43 2.60; O -2.48 1.71 0.79; O -1.26 1.83 -2.21; Zn -1.18 1.91 2.30; O -3.00 -0.60 -1.13; O -0.17 -1.72 2.78; O -0.83 -3.15 -0.78"}, "cell's_gap_eV": {"r²SCAN": 1.01, "HSE06": 2.14, "DD-PBE0": 2.85, "HISS": 3.04, "HSE06, relaxed": 2.18}, "calculated_static_permittivity_in_the_correction": 13.3, "charges": [{"charge": "+2", "starting_structures": "26, of which 13 went to another place or bonding", "has_settled_at_another_O_site": {"its_metals_(and_how_many_O_each_has)": "Zn at 1.99 Å (5 O), Zn at 2.04 Å (4 O), Zn at 2.08 Å (4 O), In at 2.19 Å (6 O)", "Bader_charge_e": -1.3, "electron's_potential_energy_over_the_mean_at_O_eV": 0.53}, "from_the_chosen_site_Å": 2.75, "film's_change": {"furthest_move": "O by 2.53 Å", "move_over_0.5_Å": "2 O and 3 Zn", "bonds_broken": "3 Zn–O", "bonds_made": "1 In–O and 4 Zn–O"}, "atoms_within_3.5_Å_xyz": "O 0.91 1.18 -1.22; Zn 0.92 -0.61 -1.99; In -1.14 1.92 -0.58; O -1.54 1.27 1.50; Zn 1.62 -1.41 1.46; Zn -1.45 -0.61 2.21; Zn 1.92 1.90 0.41; O -0.26 -2.22 -1.59; O -2.23 0.41 -1.73; O 2.63 0.22 1.16; O 0.19 -1.66 2.60; O -2.45 -1.72 0.95; In -2.37 -1.78 -1.29; O 0.35 3.22 0.37", "formation_energy_eV": {"r²SCAN": 1.92, "HSE06": 2.17, "DD-PBE0": 2.81, "HISS": 3.29, "HSE06, relaxed": 2.21}, "of_which_the_images'_correction_in_r²SCAN_eV": 0.42, "formation_energy_at_the_chosen_site,_before_it_settles_eV": {"r²SCAN": 3.22, "HSE06": 3.37, "DD-PBE0": 4.01, "HISS": 4.41, "HSE06, relaxed": 3.42}}, {"charge": "+1", "starting_structures": "4, of which 4 gave electrons to the conduction band", "no_form": "r²SCAN found none here, and the hybrids weren't tried."}, {"charge": "0", "starting_structures": "35, of which 6 gave electrons to the conduction band", "trapped_electrons": {"of_the_highest_filled_level": "Zn with 3 O has 19% (and gains 0.56 e), Zn with 3 O has 13% (and gains 0.35 e), In with 5 O has 5% (and gains 0.17 e)", "closest_of_those_metals": "Zn–Zn at 2.59 Å, against 3.02 in the perfect film"}, "film's_change": {"furthest_move": "Zn by 0.32 Å"}, "atoms_within_3.5_Å_xyz": "Zn -1.66 -0.19 0.28; Zn 0.31 -1.85 -0.01; In 0.47 0.38 -2.12; Zn 1.61 1.60 0.70; O 1.61 -1.36 -1.57; O 1.99 1.68 -1.23; O -2.40 1.61 0.73; O 0.81 1.42 2.50; O -1.26 1.83 -2.21; Zn -1.15 1.88 2.25; O -0.17 -1.69 2.78; O -3.01 -0.61 -1.15; O -0.85 -3.20 -0.80", "trapped_electrons'_Kohn–Sham_level_eV": {"r²SCAN": -0.27, "HSE06": -0.79, "DD-PBE0": -1.44, "HISS": -1.21, "HSE06, relaxed": -0.92}, "formation_energy_eV": {"r²SCAN": 4.05, "HSE06": 3.85, "DD-PBE0": 3.87, "HISS": 4.3, "HSE06, relaxed": 3.84}}], "level_(+2/0)_from_the_conduction_edge_eV": {"r²SCAN": 1.06, "HSE06": 0.84, "DD-PBE0": 0.53, "HISS": 0.5, "HSE06, relaxed": 0.81}, "stable_charge_at_the_conduction_edge,_before_any_hop": {"r²SCAN": "+2", "HSE06": "+2", "DD-PBE0": "+2", "HISS": "+2", "HSE06, relaxed": "+2"}, "those_methods_agree_on_it": true, "levels_with_every_charge_at_the_chosen_site_eV": {"(+2/0)": {"r²SCAN": 0.42, "HSE06": 0.24, "DD-PBE0": -0.07, "HISS": -0.06, "HSE06, relaxed": 0.21}}, "repeats": [{"method": "Exact exchange with RPA correlation in our DFT code, on r²SCAN's orbitals, with a screening cutoff of 200 eV and at the same k-point and structures. The program warns of so coarse a mesh, but in one InGaZnO₄ cell a 2×2×2 one moved a level and two barriers by under 0.01 eV (about 1% of a barrier). The gap and the edge are G₀W₀'s, on r²SCAN, with a 2×2×2 mesh and a screening cutoff of 100 eV, and the images' correction is r²SCAN's.", "cell's_gap_eV": 2.5, "level_(+2/0)_from_the_conduction_edge_eV": 0.62}], "notes": ["At charge +2, a plain relaxation, as the O left it, took the vacancy to another site, and lower than its form at the chosen site settled, so it settled from there instead.", "At charge 0, in r²SCAN, the highest filled level lies over the conduction edge or within 0.3 eV of it, so in a larger cell the band may take its electrons.", "At charge 0, r²SCAN's search found a way under 0.2 eV high on which it gives electrons to the conduction band."], "note_on_the_runs": "A run of rough relaxations has up to four, with the time of all and the steps of the longest.", "run_times": ["rough r²SCAN relaxations of a search, in our DFT code, 34 runs (152 to 153 atoms): 46 to 641 s each on 8 vCPUs (AMD EPYC).", "relaxations with a learned potential, and not DFT, 2 runs (152 atoms): 5 to 10 s each on one shared H100.", "r²SCAN relaxation and single point, in our DFT code, 3 runs (152 atoms): 140 to 369 s each on 8 vCPUs (AMD EPYC, Intel Xeon).", "single points in HSE06, DD-PBE0, HISS, with the search for lower states, in our DFT code (152 atoms): 38 s on one H100.", "HSE06 relaxation and single point, in our DFT code (152 atoms): 21 s on one H100.", "rough r²SCAN relaxations of a search, in our DFT code, 8 runs (152 to 153 atoms): 208 to 1,500 s each on 4 vCPUs (AMD EPYC, Intel Xeon).", "single points in HSE06, DD-PBE0, HISS, with the search for lower states, in our DFT code, 3 runs (152 to 153 atoms): 33 to 40 s each on one H200.", "HSE06 relaxation and single point, in our DFT code, 3 runs (152 to 153 atoms): 18 to 27 s each on one H200.", "the molecule O₂ in each method, in our DFT code (2 atoms): 72 s on one H200.", "r²SCAN force constants by finite differences, in our DFT code (153 atoms): 129 s on 8 vCPUs (AMD EPYC).", "single point with r²SCAN, then GW, in our DFT code (153 atoms): 30 s on one H200.", "single point with r²SCAN, then the RPA, in our DFT code (152 atoms): 72 s on one H100.", "single point with r²SCAN, then the RPA, in our DFT code (152 atoms): 68 s on one H200.", "rough r²SCAN relaxations of a search, in our DFT code (153 atoms): 7 s on one H200.", "r²SCAN relaxation and single point, in our DFT code (153 atoms): 16 s on one H200.", "single points in r²SCAN, HSE06, DD-PBE0, HISS, with the search for lower states, in our DFT code (153 atoms): 109 s on one H200.", "single points in HSE06, with the search for lower states, in our DFT code (153 atoms): 31 s on one H200."]}